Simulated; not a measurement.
{"material": "amorphous SiO₂/largely crystalline HfO₂ with an oxide layer of 75% P and 25% Po", "family": "dipole layers between amorphous silica and largely crystalline hafnia", "design": {"dopant": "P", "codopant": "Po", "share": 25}, "added_cations_1e14_per_cm2": {"P": 5.44, "Po": 1.81}, "method": "Learned potentials made this structure. NEP89 quenched the two films, and PET-MAD relaxed them, and then, with every mass set to 25 u, melted the middle of the stack at 5000 K, held it at 3200 K for 4.5 ps, cooled it to 1400 K in 9 ps and then to 100 K, and relaxed it. r²SCAN at 500 eV (PAW, Γ point, dipole correction) then relaxed it for up to 12 steps, towards 0.12 eV/Å. Atoms tagged 0 stayed where the potentials put them, and those tagged 2 moved as one body. The undoped stacks' and crystalline oxides' values were calculated beforehand in the DFT code, with the same PAW files. A threshold shift is the vacuum step of a blank, which is the same stack with a layer of HfO₂, less this stack's. In trials with P alone, no chain of bonds joined the silica to the hafnia in 3 of 16 cells. The shift of such a cell is that of two separate faces with the oxide between them, and not of a bonded gate stack.", "check_against_measurements": "This method missed its check: for six elements, differences between mean shifts were 0.32 V off, where 0.25 was allowed and predicting no change gives 0.44. That supports a large change's direction, and not its size. The other quantities are unchecked. No measured shift was compared for P. No measured shift was compared for Po.", "limits": "There is no silicon channel, gate metal or fixed charge, and the layer was put at the interface by hand. The potentials have no explicit long-range electrostatics. PET-MAD's energies favour large dipoles more than r²SCAN's do, so it probably exaggerates differences between layers. The slab's free faces can set its gap. The melt's height is fixed by an assumed volume for each oxide, which the added thickness mostly repeats.", "note": "This is one small glass. Its step scatters from glass to glass by 0.6 to 1.2 V, depending on the layer, so only the mean of many is a prediction. A state's shares are as the DFT code divides it among the atoms, and another division would give other shares.", "zero_of_the_shifts": "The blank only adds HfO₂ to HfO₂, which should shift nothing, yet its vacuum step lies 0.26 ± 0.05 V from that of the stack with no layer, for an unknown cause. So the zero of these shifts is unsure by about that much, and those from the blank were mostly more negative than the measured ones.", "threshold_shift_of_all_cells_V": {"mean": -1.216, "standard_error": 0.086, "cells": 121, "mean_from_the_stack_with_no_layer": -0.967}, "r2SCAN": {"vacuum_step_hafnia_less_silica_eV": -1.983, "slab_gap_eV": 3.322, "highest_filled_state_shares": {"O": 0.95, "Si": 0.02, "Hf": 0.01, "P": 0.01, "Po": 0.01}, "lowest_empty_state_shares": {"O": 0.48, "Si": 0.01, "Hf": 0.01, "P": 0.02, "Po": 0.48}, "threshold_shift_V": 0.521, "largest_force_left_eV_per_angstrom": 0.093, "dopants": {"P": {"effective_coordination_number": 3.91, "oxygen_bond_angstrom": 1.537, "share_of_its_oxygens_on_Si": 0.05, "share_of_its_oxygens_on_Hf": 0.73}, "Po": {"effective_coordination_number": 2.99, "oxygen_bond_angstrom": 2.032, "share_of_its_oxygens_on_Si": 0.29, "share_of_its_oxygens_on_Hf": 0.14}}, "Si_O_Si_bridges": 46, "oxygens_on_one_Si": 4, "O_O_bonds": 0}, "structure_from_the_learned_potentials": {"cell_angstrom": [10.5, 10.5, 30.0], "elements": "O Si O O O O O O O O O O O Si Si Si O O Si Si O O O O Si Si O Si Si O Si O Si O O O O Si O Si Si O O O Si O O O O O Si O O O O O O O Si O Si O Si O O Si Si Si Si O O O Hf O O Hf Hf O O O O O O O O O O O O Hf O O O Hf O Hf O O O O O O Hf O Hf O O Hf Hf Hf O O Hf O O O Hf Hf O O O O Hf O Hf Hf O Hf O Hf O Hf O O Hf Hf O O O Hf O O O Hf P O O P O O O P P O Po O O O P O Po P O O O O O O O O O", "tags": "011001110001000011001101111100011001001110000010100101100001111000110011111211222221112122211112112122211122112122221122112121221122211222111212111111111111111111111111111", "positions_angstrom": [[9.02, 7.674, 5.999], [7.653, 8.073, 11.982], [3.007, 6.492, 11.016], [6.569, 7.898, 8.609], [5.704, 0.952, 7.651], [3.487, 8.557, 12.292], [7.239, 6.512, 12.167], [2.359, 1.882, 9.582], [7.184, 9.766, 6.062], [5.627, 4.313, 5.433], [6.888, 3.154, 7.318], [1.256, 3.836, 11.39], [9.786, 10.264, 5.959], [10.114, 6.482, 6.337], [3.222, 9.884, 6.28], [6.782, 3.162, 5.69], [0.776, 8.38, 12.934], [2.648, 6.578, 13.906], [4.653, 4.762, 6.699], [9.652, 3.538, 5.974], [5.562, 6.042, 10.235], [8.768, 8.216, 13.105], [3.261, 10.345, 7.831], [5.8, 2.714, 9.681], [5.924, 5.671, 11.764], [2.209, 6.126, 9.661], [2.333, 0.328, 12.545], [10.121, 7.323, 13.296], [9.175, 4.836, 8.596], [6.327, 1.685, 5.199], [5.993, 0.391, 6.127], [6.912, 10.281, 9.847], [3.042, 9.847, 11.449], [0.166, 2.249, 5.832], [3.303, 5.57, 6.274], [2.617, 4.558, 9.354], [5.41, 5.811, 7.665], [2.508, 6.942, 6.691], [4.439, 10.38, 10.815], [5.426, 2.805, 11.252], [7.643, 8.953, 9.242], [2.224, 7.022, 8.284], [3.272, 8.268, 6.199], [9.987, 6.098, 7.929], [8.67, 9.215, 6.49], [1.891, 0.118, 5.658], [8.332, 8.226, 10.516], [4.352, 3.371, 7.536], [6.088, 1.444, 11.878], [10.084, 5.055, 5.527], [0.534, 0.724, 6.362], [9.57, 4.378, 10.121], [1.067, 7.062, 5.98], [2.073, 9.815, 10.12], [6.155, 4.083, 11.924], [8.748, 9.251, 8.111], [8.274, 3.358, 5.118], [9.363, 3.619, 7.557], [5.638, 2.512, 8.124], [3.82, 3.072, 11.343], [6.005, 10.457, 11.198], [4.826, 6.254, 12.762], [0.149, 5.049, 11.151], [4.597, 10.316, 5.559], [0.81, 0.624, 7.991], [6.348, 6.304, 8.865], [2.489, 3.29, 10.408], [3.384, 6.962, 12.532], [2.168, 0.381, 8.881], [7.698, 5.417, 8.86], [6.504, 9.221, 12.158], [0.708, 6.243, 10.218], [7.883, 7.534, 19.006], [5.52, 8.81, 18.773], [0.553, 0.519, 20.121], [2.014, 0.761, 24.449], [2.004, 9.62, 20.684], [9.341, 6.686, 19.93], [3.764, 7.16, 24.881], [3.763, 9.967, 24.822], [7.262, 9.969, 24.829], [7.265, 1.91, 24.88], [3.764, 4.718, 24.827], [8.149, 3.908, 14.27], [7.172, 3.703, 21.25], [3.701, 5.978, 20.161], [9.004, 4.764, 22.873], [6.647, 9.21, 16.567], [9.013, 7.486, 23.066], [9.013, 0.764, 24.452], [5.512, 10.012, 22.868], [5.575, 3.595, 19.143], [6.633, 1.199, 17.78], [5.395, 9.809, 20.631], [0.236, 8.774, 21.29], [2.014, 6.012, 24.454], [7.28, 8.943, 21.058], [6.942, 6.116, 20.249], [9.003, 10.013, 22.868], [1.168, 1.335, 17.502], [7.262, 4.72, 24.835], [5.513, 4.764, 22.873], [5.515, 0.762, 24.453], [3.878, 3.502, 21.228], [8.102, 0.196, 16.996], [3.827, 8.741, 21.334], [3.764, 1.908, 24.88], [0.265, 3.348, 23.354], [0.084, 2.32, 19.139], [2.062, 4.426, 20.768], [2.011, 4.76, 22.871], [3.474, 0.379, 20.087], [3.766, 8.598, 23.351], [2.015, 2.233, 23.062], [5.514, 7.485, 23.068], [2.011, 10.008, 22.866], [2.562, 7.14, 15.845], [8.828, 4.981, 20.752], [0.262, 9.968, 24.819], [0.265, 7.16, 24.88], [5.8, 1.224, 20.276], [6.37, 6.919, 17.541], [0.264, 8.597, 23.35], [8.553, 1.346, 20.578], [7.264, 3.353, 23.357], [9.186, 10.031, 20.671], [7.265, 7.162, 24.882], [3.765, 3.349, 23.353], [0.196, 3.727, 21.147], [7.363, 2.296, 19.27], [0.266, 1.909, 24.879], [9.013, 6.014, 24.457], [5.516, 2.236, 23.068], [8.558, 9.443, 18.788], [5.515, 4.84, 20.697], [5.515, 6.013, 24.458], [9.014, 2.237, 23.066], [0.263, 4.718, 24.825], [5.287, 4.813, 15.504], [4.084, 2.132, 19.379], [2.162, 2.915, 19.484], [2.014, 7.482, 23.064], [2.493, 0.984, 15.341], [7.264, 8.602, 23.354], [8.714, 3.14, 15.463], [8.889, 3.714, 19.297], [8.493, 1.641, 15.451], [2.374, 1.698, 16.662], [9.54, 9.311, 16.013], [2.211, 3.235, 16.215], [1.383, 5.903, 19.629], [9.947, 7.856, 16.299], [0.905, 4.09, 16.397], [0.401, 3.975, 17.795], [7.037, 5.502, 15.535], [4.38, 8.109, 16.487], [2.396, 8.146, 19.316], [8.921, 7.15, 17.189], [2.647, 6.656, 19.147], [2.324, 8.96, 15.084], [1.164, 10.173, 14.103], [5.644, 8.302, 17.283], [1.279, 5.414, 15.851], [8.062, 3.895, 16.671], [9.971, 7.047, 14.931], [3.047, 6.286, 17.747], [10.178, 5.869, 12.515], [9.118, 1.519, 18.083], [10.308, 3.374, 15.451], [3.685, 1.676, 17.45], [0.848, 7.78, 16.873]]}, "structure_after_r2SCAN": {"cell_angstrom": [10.5, 10.5, 30.0], "elements": "O Si O O O O O O O O O O O Si Si Si O O Si Si O O O O Si Si O Si Si O Si O Si O O O O Si O Si Si O O O Si O O O O O Si O O O O O O O Si O Si O Si O O Si Si Si Si O O O Hf O O Hf Hf O O O O O O O O O O O O Hf O O O Hf O Hf O O O O O O Hf O Hf O O Hf Hf Hf O O Hf O O O Hf Hf O O O O Hf O Hf Hf O Hf O Hf O Hf O O Hf Hf O O O Hf O O O Hf P O O P O O O P P O Po O O O P O Po P O O O O O O O O O", "tags": "011001110001000011001101111100011001001110000010100101100001111000110011111211222221112122211112112122211122112122221122112121221122211222111212111111111111111111111111111", "positions_angstrom": [[9.02, 7.674, 5.999], [7.724, 8.047, 12.005], [3.099, 6.379, 10.924], [6.569, 7.898, 8.609], [5.704, 0.952, 7.651], [3.472, 8.436, 12.245], [7.304, 6.484, 12.194], [2.413, 1.849, 9.588], [7.184, 9.766, 6.062], [5.627, 4.313, 5.433], [6.888, 3.154, 7.318], [1.28, 3.766, 11.352], [9.786, 10.264, 5.959], [10.114, 6.482, 6.337], [3.222, 9.884, 6.28], [6.782, 3.162, 5.69], [0.858, 8.218, 12.928], [2.647, 6.308, 13.744], [4.653, 4.762, 6.699], [9.652, 3.538, 5.974], [5.61, 6.036, 10.253], [8.864, 8.15, 13.115], [3.261, 10.345, 7.831], [5.828, 2.71, 9.68], [5.996, 5.647, 11.764], [2.222, 6.07, 9.612], [2.331, 0.174, 12.541], [10.179, 7.182, 13.237], [9.175, 4.836, 8.596], [6.327, 1.685, 5.199], [5.993, 0.391, 6.127], [6.941, 10.26, 9.868], [3.061, 9.754, 11.418], [0.166, 2.249, 5.832], [3.303, 5.57, 6.274], [2.592, 4.5, 9.286], [5.41, 5.811, 7.665], [2.508, 6.942, 6.691], [4.482, 10.278, 10.841], [5.46, 2.792, 11.25], [7.658, 8.934, 9.25], [2.224, 7.022, 8.284], [3.272, 8.268, 6.199], [9.987, 6.098, 7.929], [8.67, 9.215, 6.49], [1.891, 0.118, 5.658], [8.355, 8.191, 10.516], [4.352, 3.371, 7.536], [6.086, 1.418, 11.876], [10.084, 5.055, 5.527], [0.534, 0.724, 6.362], [9.583, 4.329, 10.091], [1.067, 7.062, 5.98], [2.096, 9.785, 10.093], [6.216, 4.058, 11.926], [8.748, 9.251, 8.111], [8.274, 3.358, 5.118], [9.363, 3.619, 7.557], [5.638, 2.512, 8.124], [3.859, 3.092, 11.321], [6.042, 10.42, 11.221], [4.894, 6.23, 12.755], [0.172, 4.967, 11.11], [4.597, 10.316, 5.559], [0.81, 0.624, 7.991], [6.348, 6.304, 8.865], [2.526, 3.266, 10.382], [3.423, 6.836, 12.443], [2.168, 0.381, 8.881], [7.698, 5.417, 8.86], [6.588, 9.209, 12.196], [0.745, 6.19, 10.227], [8.1, 7.093, 18.881], [5.832, 8.289, 18.597], [0.881, -0.002, 19.85], [2.333, 0.255, 24.227], [2.331, 9.116, 20.438], [9.594, 6.249, 19.759], [4.082, 6.654, 24.659], [4.082, 9.461, 24.6], [7.58, 9.463, 24.607], [7.583, 1.404, 24.658], [4.082, 4.211, 24.605], [8.328, 3.441, 14.092], [7.488, 3.194, 21.029], [3.996, 5.444, 19.916], [9.322, 4.258, 22.651], [6.905, 8.671, 16.378], [9.331, 6.979, 22.844], [9.331, 0.257, 24.23], [5.83, 9.506, 22.646], [5.896, 3.109, 18.939], [6.864, 0.691, 17.666], [5.705, 9.34, 20.426], [0.575, 8.281, 21.064], [2.332, 5.506, 24.232], [7.592, 8.435, 20.835], [7.225, 5.622, 20.09], [9.321, 9.506, 22.646], [1.515, 0.901, 17.236], [7.58, 4.214, 24.613], [5.831, 4.258, 22.65], [5.833, 0.256, 24.231], [4.19, 2.986, 21.008], [8.317, -0.276, 16.819], [4.141, 8.259, 21.116], [4.082, 1.402, 24.657], [0.583, 2.842, 23.132], [0.372, 1.815, 18.906], [2.356, 3.908, 20.553], [2.33, 4.253, 22.649], [3.823, -0.163, 19.761], [4.084, 8.091, 23.129], [2.333, 1.727, 22.84], [5.832, 6.979, 22.846], [2.329, 9.502, 22.644], [2.719, 6.739, 15.699], [9.13, 4.505, 20.535], [0.58, 9.461, 24.597], [0.583, 6.654, 24.657], [6.119, 0.758, 20.153], [6.596, 6.381, 17.366], [0.583, 8.091, 23.128], [8.965, 0.891, 20.338], [7.582, 2.847, 23.134], [9.53, 9.552, 20.454], [7.584, 6.655, 24.66], [4.083, 2.842, 23.131], [0.493, 3.225, 20.928], [7.671, 1.827, 19.102], [0.584, 1.402, 24.656], [9.331, 5.508, 24.235], [5.834, 1.729, 22.846], [8.824, 8.999, 18.612], [5.816, 4.336, 20.494], [5.833, 5.507, 24.235], [9.332, 1.73, 22.843], [0.581, 4.212, 24.603], [5.499, 4.313, 15.32], [4.404, 1.651, 19.188], [2.46, 2.392, 19.298], [2.332, 6.976, 22.842], [2.929, 0.605, 15.136], [7.582, 8.096, 23.132], [8.893, 2.657, 15.273], [9.18, 3.26, 19.07], [8.674, 1.157, 15.244], [2.718, 1.348, 16.427], [9.819, 8.923, 15.938], [2.428, 2.844, 15.919], [1.655, 5.424, 19.478], [10.138, 7.444, 16.206], [1.103, 3.651, 16.171], [0.688, 3.496, 17.597], [7.232, 4.998, 15.389], [4.614, 7.602, 16.341], [2.729, 7.632, 19.082], [9.1, 6.738, 17.062], [2.92, 6.132, 18.936], [2.506, 8.604, 15.087], [1.375, 9.896, 14.159], [5.899, 7.773, 17.102], [1.387, 4.994, 15.623], [8.245, 3.388, 16.502], [10.077, 6.709, 14.818], [3.247, 5.729, 17.528], [10.151, 5.747, 12.451], [9.406, 1.044, 17.831], [10.49, 2.884, 15.279], [4.012, 1.427, 17.227], [1.03, 7.289, 16.78]]}, "run_times": ["melt and quench of 2 cells with the learned potential PET-MAD, 64 runs (171 atoms): 2,550 to 6,141 s each on 4 vCPUs (AMD EPYC, Intel Xeon).", "r²SCAN relaxation, 126 runs (171 atoms): 370 to 3,231 s each on 16 vCPUs (AMD EPYC, Intel Xeon).", "HSE06 single point, 4 runs (171 atoms): 713 to 1,000 s each on 16 vCPUs (AMD EPYC)."]}